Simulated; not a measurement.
{"formula": "La4OsPtBr2", "space_group": "P2/m", "property": "plasma frequency and Fermi velocity", "method": {"name": "r²SCAN+rVV10", "program": "The DFT code and BoltzTraP2 26.3.1", "known_error": "In our tests on 28 metals, its plasma frequencies missed the measured ones by 13% in the median and were mostly too high, most of all in the magnets Fe and FeSn, at 1.7 and 2.6 times the measured."}, "notes": ["BoltzTraP2 interpolated the bands from 13856 irreducible k-points. The sums over the Fermi surface are at 300 K, without spin–orbit coupling. The plasma frequency is Drude's, unscreened. All electrons are taken to have one mean free path λ, which isn't calculated. Correlations that make electrons heavier are left out."], "structure": {"cell": {"a": 7.255, "b": 4.197, "c": 8.16, "beta": 107.24}, "sites": [["La", "2m", 0.2555, 0, 0.8015], ["La", "2n", 0.2239, 0.5, 0.2005], ["Os", "1a", 0, 0, 0], ["Pt", "1e", 0.5, 0.5, 0], ["Br", "1f", 0, 0.5, 0.5], ["Br", "1g", 0.5, 0, 0.5]], "relaxed_in": "r²SCAN+rVV10", "starting_structure": "a calculated one from the Alexandria database"}, "values": {"plasma_frequency_eV": 1.95, "rms_fermi_velocity_1e5_m_per_s": 3.61, "resistivity_times_mean_free_path_1e-16_ohm_m2": 50.0, "lowest_plasma_frequency_eV": 0.81, "highest_plasma_frequency_eV": 2.49, "resistivity_times_mean_free_path_along_best_axis_1e-16_ohm_m2": 32.4, "resistivity_times_mean_free_path_along_worst_axis_1e-16_ohm_m2": 221}, "ground_state": {"method": "r²SCAN+rVV10", "program": "dft", "energy_above_hull_meV_per_atom": 0, "magnetic_order": "none"}, "notes_on_the_results": {"notes": ["The plasma frequency is 2.49 eV along b, 2.15 at 2° from a and 0.81 at 2° from the normal to the ab plane, with a root mean square of 1.95. On their own k-mesh, these sums have 0.33 states per eV and atom at the Fermi level.", "The resistivity times λ is 32.4 × 10⁻¹⁶ Ω m² along b, 40.5 at 2° from a and 221 at 2° from the normal to the ab plane, with a harmonic mean of 50.0."]}, "run_times": {"this_property": ["r²SCAN+rVV10 single point with band energies, 20 runs (8 atoms, 200 k-points): from 13 s (bands at 95 k-points) to 78 s (bands at 1,666 k-points) on 16 vCPUs, summing to 15 min.", "BoltzTraP2, band interpolation and Boltzmann transport, 4 runs (8 atoms, 4 bands): from 2 s (95 irreducible k-points) to 12 s (1,786 irreducible k-points) on 4 vCPUs (AMD EPYC), summing to 20 s.", "BoltzTraP2, band interpolation and Boltzmann transport, 2 runs (8 atoms, 4 bands): 87 s (5,000 irreducible k-points) and 8.3 min (13,856 irreducible k-points) on 32 vCPUs (Intel Xeon).", "Together these used 9.2 vCPU-hours."]}}